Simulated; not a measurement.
{"formula": "Rb2Ni2US4", "space_group": "C2/m", "property": "relaxed structure and formation energy", "method": {"name": "r²SCAN", "program": "dft", "known_error": "On compounds of Pa to Cm in our tests, with or without rVV10, it missed over 50 measured formation enthalpies by 0.07 to 0.08 eV per atom and 147 volumes by 2.2% on average. Its competing phases and elements may have used any of our builds. Put on one zero, their energies agreed within 0.13 meV per atom in nine of ten, but about one magnetic run in fifty ended in another state."}, "notes": ["A learned potential took the relaxation's first steps, and DFT finished it. No distortion of lower symmetry was looked for, except any that an order of spins or orbitals brings, so the crystal may be unstable against one.", "The values with spin–orbit coupling rest on a further run, with no atom moved and the spins started along c. All the others leave it out. With Pa to Cm we haven't tested the coupling's effect on the formation energy against measurement, and it can differ much between functionals and between programs.", "The hull is built from a list of measured and predicted phases of these elements, in the same method. Most of those were relaxed by a learned potential and then loosely by DFT, which in a few left the potential's cell as it was.", "In our tests the cohesive energies of 22 transition metals missed by 0.4 eV per atom on average, and a compound carries its elements' errors in proportion.", "In our tests the cohesive energies of Th to Cm missed by up to 1 eV per atom.", "The states at the Fermi level are averaged over about 0.1 eV.", "A label such as S1 counts that element's sites, in the structure's order.", "The formation energy is relative to bcc Rb, ferromagnetic fcc Ni, α-U and orthorhombic S₈.", "Our list of phases has no other structure of this formula, so none was compared.", "A partly filled 5f shell has several states in r²SCAN, and a calculation can end in one that is up to 0.1 eV per atom above the lowest, with another gap and another ranking of the magnetic orders. In our tests, r²SCAN's volumes for metals with moments on uranium ran from 4% too small to 7% too large.", "The moments on uranium are the spins alone, without the orbital moment, which opposes the spin and is usually as large or larger. The real moments on uranium, and their order, may be quite different, and in many such metals they vanish.", "Uranium has no stable isotope, so this crystal is radioactive.", "DFT can miss strong correlation in the 5f bands of uranium, so the real states at the Fermi level may be quite different.", "r²SCAN can give a metal moments that are too large, or that the real one lacks, and can choose the wrong order."], "caution": "Some of these results are doubtful; see the notes after them.", "structure": {"cell": {"a": 14.291, "b": 3.917, "c": 7.804, "beta": 109.33}, "sites": [["Rb", "4i", 0.1368, 0, 0.5587], ["Ni", "4i", 0.3155, 0, 0.0106], ["U", "2a", 0, 0, 0], ["S", "4i", 0.1985, 0, 0.1528], ["S", "4i", 0.4735, 0, 0.2217]], "relaxed_in": "r²SCAN", "before_relaxation": {"source": "a calculated one from the Alexandria database", "space_group": "C2/m", "cell": {"a": 13.988, "b": 3.852, "c": 7.881, "beta": 108.57}, "sites": [["Rb", "4i", 0.1387, 0, 0.5629], ["Ni", "4i", 0.3205, 0, 0.0119], ["U", "2a", 0, 0, 0], ["S", "4i", 0.1969, 0, 0.1511], ["S", "4i", 0.4773, 0, 0.2221]]}}, "values": {"formation_energy_eV_per_atom": -1.256, "energy_above_hull_meV_per_atom": 31, "cohesive_energy_eV_per_atom": 4.38, "band_gap_eV": 0.0, "states_at_fermi_level_per_eV_per_atom": 0.46, "unenhanced_sommerfeld_coefficient_mJ_per_K2_per_mol_of_atoms": 1.09, "density_g_per_cm3": 5.27, "volume_Å3_per_atom": 22.91, "magnetic_order": "ferrimagnetic", "kind_of_order_is_decided_in_this_method": false, "net_moment_μB_per_formula_unit": 0.0, "formation_energy_with_spin_orbit_eV_per_atom": -1.257, "band_gap_with_spin_orbit_eV": 0.0, "states_at_fermi_level_with_spin_orbit_per_eV_per_atom": 0.52, "dimensions_of_bonding": 3, "is_polar": false, "nearest_neighbours_Å": {"Ni–S": 2.29, "U–S": 2.69, "Rb–S": 3.31}, "neighbours": {"Rb": "7 S at 3.31 to 3.56 Å", "Ni": "4 S (1 at 2.29 and 3 at 2.31 Å) and 2 Ni at 2.68 Å [NiS₄ tetrahedron, angles 106 to 116°]", "U": "6 S (2 at 2.69 and 4 at 2.72 Å) [US₆ octahedron, angles 86 to 94°]", "S1": "3 Ni (1 at 2.29 and 2 at 2.31 Å), 1 U at 2.69 Å and 3 Rb (2 at 3.31 and 1 at 3.56 Å)", "S2": "1 Ni at 2.31 Å, 2 U at 2.72 Å and 4 Rb (2 at 3.32 and 2 at 3.48 Å)"}, "shortest_distances_of_other_pairs_Å": {"Ni–U": 3.31, "Rb–Ni": 3.61, "Rb–Rb": 3.71, "U–U": 3.92}, "lowest_mixture_of_other_formulas": [{"formula": "RbNiUS3", "space_group": "Cmcm", "share_of_atoms": 0.333, "formation_energy_eV_per_atom": -1.484, "structure_is_from": "Alexandria"}, {"formula": "Rb2US3", "space_group": "C2/m", "share_of_atoms": 0.333, "formation_energy_eV_per_atom": -1.717, "structure_is_by_analogy": true}, {"formula": "Rb2Ni3S4", "space_group": "Fmmm", "share_of_atoms": 0.25, "formation_energy_eV_per_atom": -0.878, "structure_is_from": "the Materials Project"}, {"formula": "Ni", "share_of_atoms": 0.083}], "energy_above_that_mixture_meV_per_atom": 31}, "notes_on_the_results": {"notes": ["Another order lies about as low in the rougher runs, and the net moment is small, so the kind of order isn't decided.", "Through its 4 S, Ni shares edges with 2 Ni and 2 U, and corners with 2 Ni (Ni–S–Ni 116°) and 1 U. Through its 6 S, U shares edges with 4 Ni and 2 U, and corners with 2 Ni. That count leaves out Rb."]}, "run_times": {"relaxation_and_ground_state": ["The learned potential PET-OMat, first guess at the structure, which DFT may not use (9 atoms): 10 s on 4 vCPUs (Intel Xeon).", "r²SCAN single point (9 atoms, 60 k-points, spin-polarised): 41 s on 4 vCPUs (Intel Xeon).", "r²SCAN single point (18 atoms, 120 k-points, spin-polarised, light settings): 82 s on 16 vCPUs (Intel Xeon).", "r²SCAN relaxation, 3 runs (spin-polarised): from 3.3 min (9 atoms, 200 k-points, 7 steps) to 16 min (18 atoms, 120 k-points, 7 steps) on 16 vCPUs (Intel Xeon), summing to 23 min.", "r²SCAN single point (9 atoms, 225 k-points, light settings): 18 s on 4 vCPUs (Intel Xeon).", "r²SCAN single point, 17 runs (spin-polarised): from 8 s (9 atoms, 225 k-points, light settings) to 1.9 min (18 atoms, 120 k-points, light settings) on 16 vCPUs, summing to 9.8 min.", "r²SCAN single point with band energies, 3 runs (9 atoms, 600 k-points, spin-polarised): from 34 s (bands at 43 k-points) to 69 s (bands at 333 k-points) on 16 vCPUs (Intel Xeon), summing to 2.4 min.", "r²SCAN single point with density of states (9 atoms, 108 k-points, 864-point k-mesh for the density of states, spin-polarised): 24 s on 16 vCPUs (Intel Xeon).", "r²SCAN+SOC single point with density of states (9 atoms, 108 k-points, 864-point k-mesh for the density of states): 62 s on 16 vCPUs (Intel Xeon).", "Together these used 10 vCPU-hours."]}}